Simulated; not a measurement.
{"formula": "Dy2S3", "space_group": "Pnma", "property": "the f ion's valence, multiplet and levels, and the gap that they leave", "method": {"name": "the Hubbard-I limit, starting from the crystal as relaxed in r²SCAN", "program": "Elk 10.2.4; Quantum ESPRESSO 7.5 for the free ion's tabulated level and orbital", "run_in": "PBEsol", "as_run": ["Hubbard-I limit, from all-electron PBEsol without spin in Elk, with Dy's 4f electrons held in its core. The model omits their mixing with the bands, and their crystal field. The count is changed on every Dy at once, so a dilute one's levels may differ."], "by_quantity": ["effective moment of the f ion: the free ion's multiplets, at 300 K", "position of the lowest empty 4f level, valence of the f ion: Hubbard-I limit"], "in_general": "All-electron PBEsol holds the f electrons in the core. Half an electron more or fewer gives the energy to gain or lose one. The free ion's multiplets are added, scaled to the lanthanides' measured spectra and ionisation energies (NIST). Mixing, crystal field and relaxation are left out. The loss energy is within 0.4 eV of EuO's and Ce₂O₃'s measured gaps, the gain energy 1 eV under Eu₂O₃'s (arXiv:1203.6771, cond-mat/0503667). Elk gives the crystal's levels, Quantum ESPRESSO the free ion's level and orbital, and TRIQS its multiplets. Our own scripts integrate the orbital's repulsion, add these up and choose the valence.", "caveats": ["PBEsol puts the filled bands too high.", "The f level, and any gap that it sets, moves by about 0.3 eV with the size of the sphere in which the f electrons are held.", "Our PAW files hold the 4f electrons of Dy in the core, as those of a trivalent ion, so its 4f moments and levels are left out unless a method treats that shell by name."]}, "notes": ["Hubbard-I limit, from all-electron PBEsol without spin in Elk, with Dy's 4f electrons held in its core. The model omits their mixing with the bands, and their crystal field. The count is changed on every Dy at once, so a dilute one's levels may differ."], "structure": {"cell": {"a": 7.303, "b": 3.876, "c": 15.158}, "sites": [["Dy", "4c", 0.1392, 0.25, 0.2049], ["Dy", "4c", 0.2661, 0.25, 0.9575], ["S", "4c", 0.0105, 0.25, 0.3927], ["S", "4c", 0.1521, 0.25, 0.7816], ["S", "4c", 0.377, 0.25, 0.5679]], "relaxed_in": "r²SCAN", "starting_structure": "a measured one from the Crystallography Open Database"}, "values": {"f_ion's_valence_in_the_Hubbard-I_limit": 3, "energy_to_lift_an_f_electron_into_the_empty_bands_in_the_Hubbard-I_limit_in_eV": 5.3, "energy_to_bring_an_electron_from_the_filled_bands_into_the_f_shell_in_the_Hubbard-I_limit_in_eV": 3.6, "gap_in_the_Hubbard-I_limit_where_it_is_zero_or_a_4f_level_sets_it_in_eV": null, "PBEsol_gap_of_the_bands_other_than_f_at_the_valence_in_the_Hubbard-I_limit_in_eV": 0.6, "free_f_ion's_effective_moment_at_300_K_in_μB": 10.6}, "notes_on_the_results": {"notes": ["Dy is trivalent here, with nine 4f electrons. For each Dy, it would cost 5.3 eV to lift one into the empty bands and 3.6 eV to bring one in from the filled bands.", "The cost of lifting one is a mean over unlike sites: 5.5 eV for Dy1 and 5.0 eV for Dy2.", "With trivalent Dy, the other bands have a gap of 0.6 eV, which PBEsol usually makes 1 to 2 eV too small. PBEsol puts the filled bands too high. With Eu³⁺ filling the cells of 15 hosts, the cost of gaining an electron came out 0.2 to 2 eV under the peak of its charge-transfer absorption in them (Dorenbos, J. Mater. Chem. C 11, 8129, 2023), and least so beside Ti, V or S. The 4f levels lie outside that gap, though they may lie just inside the true one.", "Before rounding, the two costs add up to 8.9 eV. Of that, 0.6 eV is the bands' gap, and −0.7 eV comes from Hund's rules and spin–orbit coupling. The other 9.0 eV is mostly the screened repulsion U between evenly spread 4f electrons, and partly the Fermi level's shift as the other bands fill or empty.", "The free ion's ground multiplet is ⁶H15/2, with g = 1.32 and a saturated moment of 9.9 μB, and the next lies 439 meV higher. Its effective moment at 300 K is 10.6 μB.", "Leaving the ion in an excited multiplet gives further strong peaks, which cost up to 5.1 eV more in photoemission (3.2 for the strongest peak), and up to 2.7 eV more in inverse photoemission."]}, "run_times": {"this_calculation": ["Elk, PBEsol all-electron ground state with f electrons in the core, 3 runs (20 atoms): 4.7 to 5.8 min each on 16 vCPUs (AMD EPYC), summing to 16 min."]}}